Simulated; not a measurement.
{"formula": "Ag2NbVS4", "space_group": "P-6m2", "property": "band gap", "method": {"name": "HSE06, without phonons or spin–orbit coupling", "program": "dft", "known_error": "In our tests on 44 magnetic insulators of 3d metals, HSE06 missed the measured gap, mostly an edge of absorption, by 0.7 eV on average, and was usually too wide."}, "notes": ["Whether the gap is direct is judged in the zone of the magnetic cell, which is twice as large as the crystal's primitive cell and folds its bands.", "HSE06 can open a false gap in a magnetic chalcogenide, pnictide or intermetallic compound of V, Cr, Fe, Co or Ni that is really a metal, or make a real gap far too wide: in one of our tests three times the measured one.", "The remaining notes are on the crystal's structure and ground state.", "r²SCAN can give a metal moments that are too large, or that the real one lacks, and can choose the wrong order."], "caution": "Some of these results are doubtful; see the notes after them.", "values": {"band_gap_eV": 0.24, "gap_type": "indirect", "least_direct_gap_eV": 0.37}, "structure": {"cell": {"a": 3.314, "c": 15.515}, "sites": [["Ag", "2g", 0, 0, 0.2546], ["Nb", "1c", "1/3", "2/3", 0], ["V", "1f", "2/3", "1/3", 0.5], ["S", "2g", 0, 0, 0.1004], ["S", "2g", 0, 0, 0.4083]], "relaxed_in": "r²SCAN", "starting_structure": "a calculated one from the Open Quantum Materials Database"}, "ground_state": {"method": "r²SCAN", "program": "dft", "energy_above_hull_meV_per_atom": 16, "band_gap_eV": 0.0, "magnetic_order": "antiferromagnetic"}, "notes_on_the_results": {"notes": ["HSE06's state is the lower of two that were found with the d or f orbitals filled differently, by 8 meV per atom.", "The remaining notes are on the crystal's structure and ground state.", "In its magnetic order, a distortion strains the crystal by up to 0.3% and shifts atoms by up to 0.05 Å, which is averaged out in the structure that is given.", "The ground state's bands, in r²SCAN, touch or overlap only slightly, and that functional can close a real gap."]}, "run_times": {"this_property": ["HSE06 single point with band energies (16 atoms, 64 k-points, bands at 6 k-points, spin-polarised): 1.8 min on 16 vCPUs (AMD EPYC).", "PBEsol+U single point, 4 runs (16 atoms, 15 k-points, spin-polarised): 15 to 26 s each on 4 vCPUs (AMD EPYC), summing to 75 s.", "PBEsol+U search for the lowest filling of the orbitals (16 atoms, 15 k-points, spin-polarised, light settings): 4.7 min on 4 vCPUs (AMD EPYC).", "HSE06 single point with band energies, 3 runs (16 atoms, 64 k-points, spin-polarised): from 8.8 min (bands at 6 k-points) to 13 min (bands at 17 k-points) on 32 vCPUs (AMD EPYC), summing to 34 min.", "Together these used 19 vCPU-hours."]}}